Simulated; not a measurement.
{"formula": "EuGe(BO3)2", "space_group": "R-3", "property": "Mössbauer parameters", "of": {"nucleus": "151Eu"}, "method": {"name": "r²SCAN", "program": "dft", "known_error": "In our tests its isomer shifts missed 26 measured ones by 1.3 mm/s on average, of a range of 14."}, "notes": ["The parameters are for atoms at rest. Velocities are for the γ ray of 21.54 keV. The coupling is eQVzz, for the ground level's tabulated quadrupole moment Q of +903 mb (Stone, IAEA, INDC(NDS)-0833, 2021).", "The isomer shift is against EuF₃, from the density at the nucleus by a straight line that is fitted to the measured shifts of 26 sites. It spreads the shifts of Eu(II) about half as widely again as they are measured. For Eu(III) it has held only in oxides and a fluoride. Beside Cl and Br, r²SCAN left that ion partly divalent, and its shift 4 mm/s too low. We haven't compared this nucleus's calculated couplings with measured ones.", "Spin–orbit coupling is left out, which can move the gradients at and beside Eu. In our tests it moved some heavy elements' by next to nothing, and Bi's in Bi₂Se₃ by over half.", "The gradients are those of the magnetic state, whose order, uneven filling of the orbitals or slight distortion can give a site a gradient or an asymmetry that the structure's symmetry forbids.", "The line was fitted to shifts from −13.6 to +0.8 mm/s, so one outside that range may be further off.", "The remaining notes are on the crystal's structure and ground state.", "r²SCAN can make the volume of a compound of divalent Eu 5% too small.", "r²SCAN puts europium's filled 4f states too high, so the real gap may be much wider than r²SCAN's.", "r²SCAN can choose the wrong magnetic order, or give one to a crystal that really has none."], "caution": "The crystal's structure or ground state is in some doubt; see the notes after the results.", "values": {"sites": {"Eu": {"isomer_shift_mm_per_s": -14.0, "quadrupole_coupling_mm_per_s": -17.93, "Vzz_1e21_V_per_m2": -14.3, "asymmetry": 0.0, "Vzz_axis": "along c"}}}, "structure": {"cell": {"a": 4.782, "c": 16.37}, "sites": [["Eu", "3a", 0, 0, 0], ["Ge", "3b", 0, 0, 0.5], ["B", "6c", 0, 0, 0.2298], ["O", "18f", 0.0199, 0.4158, 0.9012]], "relaxed_in": "r²SCAN", "starting_structure": "a calculated one from the Open Quantum Materials Database"}, "ground_state": {"method": "r²SCAN", "program": "dft", "energy_above_hull_meV_per_atom": 46, "magnetic_order": "antiferromagnetic"}, "notes_on_the_results": {"notes": ["No hyperfine field is given, since in our tests at Eu and Gd its contact part was 3 to 8 times the whole measured field.", "The remaining notes are on the crystal's structure and ground state.", "Going by its formulas, the lowest mixture of competing phases holds more trivalent Eu than the crystal does. r²SCAN binds that ion too weakly, and so puts the crystal too low against that mixture."]}, "run_times": {"this_property": ["r²SCAN single point with electric field gradients (20 atoms, 216 k-points, spin-polarised): 23 s on 16 vCPUs (AMD EPYC)."]}}